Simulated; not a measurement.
{"title": "Selective deposition: binding and first reactions of MoO₂Cl₂ [dichlorodioxomolybdenum] on bare Mo(110)", "notation": "A star marks what is bound to the surface.", "series": [{"series": "Selective deposition: MoO₂Cl₂ [dichlorodioxomolybdenum] on each surface", "what_changes": "the surface"}, {"series": "Selective deposition: each precursor on bare Mo(110)", "what_changes": "the precursor"}], "method": {"slab": "The slab was cut from the bulk crystal, with 4 atomic layers. The lowest 2 are held at the bulk's places. For this record DFT relaxed all but the 32 held atoms of the slab's 64 (Mo₆₄), in a periodic cell of 10.89 by 10.89 Å at 109° (1.12 nm²) that is 25 Å high.", "dft": "Plane-wave PAW DFT, with a cutoff of 540 eV (around which the plane waves fade out), a 3×3 mesh of k-points centred on Γ, Gaussian smearing of 0.2 eV and a dipole correction. Each gas is one molecule in a box, at the same cutoff. Structures were converged on r²SCAN+rVV10's own forces, to 0.03 eV/Å unless a doubt says otherwise, by our optimiser, in which a learned potential only chooses the next point. Each energy is then a single point with a search for lower electronic states, magnetic ones included. The values in optB88-vdW, rev-vdW-DF2 and RPBE are such single points on r²SCAN+rVV10's structures, and not those methods' own minima or saddles. RPBE has no dispersion term, so can put a state that dispersion binds, as it does a large adsorbed molecule, far too high.", "search_for_poses": "Poses of the whole molecule were proposed by the learned potential PET-MAD-S 1.6.0 and another learned potential, from 208 starts and by brief heating. DFT relaxed 9 of the lowest. The bound state is the lowest that stayed whole, of those and of the reactions' own starts, and a lower one may exist.", "search_for_reactions": "The sorts of reaction were chosen by rule, from the molecule's groups and the face's sites. Each was searched with the potential PET-MAD (PET-MAD-S 1.6, learned from r²SCAN without spin), with D3(BJ) added, from many docked starts at a few sites of each kind and from the lowest poses, by climbing from half-made bonds and by driving them. DFT followed the likeliest paths of the likeliest sorts, going by their tops and by how firmly their products are held. A product is its own path's, and a lower one may lie at another site. A saddle has a negative curvature in DFT, and was followed down on both sides. No barrier was searched for between the gas, the bound state and a path's own start. A lower path, or another reaction altogether, may exist.", "warnings": "The optimiser's points go through the program's interface for dynamics, which can warn of a trajectory's energy whenever the search jumps to an unrelated structure. A real change of electronic state at a given structure shows against its single point, and is then listed as a doubt.", "states": "All of these are r²SCAN+rVV10's, unless a key names another method. An atom's number is its place in the cell, and a bonded neighbour is any atom within about 1.3 times the sum of the covalent radii, which at a saddle can be a mere contact. Energies count from the surface before the step, with any arriving gas far away. An imaginary wavenumber is from DFT's curvature along a direction that the optimiser's model gave, so its size is a lower limit. Atoms' moments are Hirshfeld's. Where a molecule has no bound empty level, its LUMO is a state of its box. A d band's centre is taken from 10 eV below the Fermi level to 5 eV above. The dipole is the whole cell's, and is positive where its positive end is on top. Positions are those of the molecule and the atoms that hold it, with the vacuum along +z."}, "known_errors": ["This method's transition states missed our check against measurements: r²SCAN+rVV10 put 18 of 19, mostly of small molecules on silicon and metals, lower against the gas than experiments do, and was off by 0.38 eV on average (76% of their mean size, or 3.7 decades in a rate at 250 °C), and rev-vdW-DF2 by 0.30 eV (59%). A second check judged r²SCAN+rVV10's mean errors by pass marks that we fixed beforehand. Its measurements are mostly of small molecules, and its desorptions mostly of weakly bound ones, near 200 K. The 55 free-energy barriers to desorption from metals were 22% off, mostly too high, which passes, but is no better than guessing one value for all (rev-vdW-DF2 was 30% off, mostly too low, and misses). Without Au and Ag r²SCAN+rVV10's error is 32%, which would miss. The 31 on bare oxides and graphite were 18% off, which passes (rev-vdW-DF2 was 29% off, and misses). The 20 prefactors of desorption were 1.5 decades off, mostly too high, which only just passes, but is no better than guessing one value for all. The 16 free-energy barriers to a first reaction on metals were 26% off, mostly too low, which misses (rev-vdW-DF2 was 26% off, mostly too low, and misses). The 14 free-energy barriers to a layer's decomposition on metals were 51% off, mostly too high, which misses, and is no better than guessing one value for all (rev-vdW-DF2 was 50% off, and misses). The worst was four times too high, in a perfect layer that left its fragments no free site, and 3 more layers gave no value. The 10 chances that a precursor reacts at a collision were 4.2 decades off, too high in 8, which misses, and is no better than guessing one value for all (rev-vdW-DF2 was 4.0 decades off, too high in 8, and misses). About half of those references are our estimates from the dose that saturates a face, whereas the calculation is for its best site. The 12 chances that H₂ or CH₄ reacts at a collision with a metal were 1.6 decades off, too high in 12, which passes (rev-vdW-DF2 was 1.0 decades off, too high in 10, and passes). The 43 full layers' densities were 27% off, which misses. On metals the outcome was right for 42 of 43 molecules that react on heating, and 18 of 27 that leave whole, which misses. Another 5 of its slowest cases hadn't ended. No rate was checked for a precursor of Mo, Ru or Hf, on a native oxide, or for any precursor on a layer.", "In r²SCAN+rVV10, 39 bound states moved by 0.02 eV on average (1% of the binding), and by 0.2 eV at most. The tops of 34 fastest reactions moved by 0.11 eV (11% of the barrier): four were lower by 0.1 to 0.5 eV, and three were higher, the worst by 0.8 and 1.2 eV. Once a slower reaction's top fell by 0.5 eV, which made it the fastest. Both searches share their potentials and their rules for sites, so they can miss the same path.", "Outside the rates, energies are electronic ones, extrapolated to no smearing, with no zero-point, thermal or entropy terms and no spin–orbit coupling. They hold for this slab and coverage, and the slab's size wasn't varied for this case.", "The face is one ideal slab, without steps, defects or impurities other than any that its description names, and it carries one such molecule in each cell.", "These are calculated steps on ideal slabs, and no forecast of whether or where a film grows, even where the methods agree. A rule that we built on such steps called 22 of 50 published cases of selective deposition rightly (44%), where always saying “no selectivity” gets 25."], "binding": {"value": {"quantity": "adsorption energy, which is negative where it binds. With its sign turned it's the barrier to desorption, if none lies in the way of adsorption", "eV": {"r²SCAN+rVV10": -5.06, "optB88-vdW": -4.52, "rev-vdW-DF2": -4.54, "RPBE": -2.46}, "agreement": "The slab's 3 methods with dispersion agree on the sign, and span 0.54 eV, or 11% of r²SCAN+rVV10's value. RPBE, without dispersion, has the same sign as r²SCAN+rVV10."}, "relaxed_poses_above_the_lowest_in_r²SCAN+rVV10_eV": "0.00 (it reacted), 0.00 (it reacted), 0.06 (it reacted), 0.12 (it reacted), 0.14 (it reacted), 0.15 (it reacted), 0.35, 0.38 (it reacted), 0.75 (it reacted). These are the relaxations' own energies, before any search for a lower magnetic state.", "held_by": "4 bonds between its Mo and the face's Mo, 4 bonds between its O and the face's Mo and 5 bonds between its Cl and the face's Mo", "shortest_distances_Å": {"its Mo to the face's Mo": 2.39, "its O to the face's Mo": 1.91, "its Cl to the face's Mo": 2.51}, "its_most_stretched_bond": "Mo–Cl, by 27%", "states": {"the surface alone": {"bonded_neighbours_Å": {"Mo49": "10 Mo at 2.65 to 3.15", "Mo50": "10 Mo at 2.65 to 3.15"}, "bader_charges_e": {"Mo49": -0.07, "Mo50": -0.07}, "work_function_eV": 4.74, "d_band_centres_from_the_fermi_level_eV": {"Mo49": -0.34, "Mo50": -0.34}, "dipole_e_Å": 0.08}, "the free molecule": {"bonded_neighbours_Å": {"Mo65": "O67 1.68, O66 1.68, Cl69 2.25, Cl68 2.25"}, "bader_charges_e": {"Mo65": 2.46}, "homo_lumo_gap_eV": {"r²SCAN+rVV10": 4.18}}, "the bound molecule": {"bonded_neighbours_Å": {"Mo49": "11 Mo at 2.39 to 3.13, Cl69 2.59", "Mo50": "O67 2.12, 11 Mo at 2.50 to 3.20", "Mo65": "O66 1.93, O67 2.07, Mo49 2.39, Mo50 2.50, Mo54 3.00, Mo61 3.16, Cl68 2.72, Cl69 2.85"}, "bader_charges_e": {"Mo49": 0.21, "Mo50": 0.3, "Mo65": 1.06, "sum over the atoms from the gas": -2.42}, "moments_muB": {"cell": 0.4, "Mo49": -0.06, "Mo50": -0.02, "Mo65": 0.36}, "work_function_eV": 4.55, "dipole_e_Å": 0.17}}, "vibrations": {"method": "r²SCAN+rVV10, harmonic, with imaginary wavenumbers written as negative", "moving_atoms": "Cl2MoO2", "zero_point_energy_less_the_reactants_eV": -0.02, "wavenumbers_per_cm": [575, 481, 428, 410, 303, 237, 222, 212, 183, 154, 146, 116, 111, 79, 57]}, "positions_Å": "Mo49 3.71 5.06 12.55; Mo50 2.65 7.77 12.57; Mo52 4.60 2.51 12.60; Mo53 6.45 5.07 12.57; Mo54 5.36 7.68 12.96; Mo61 0.87 5.12 12.75; Mo62 -0.07 7.76 12.64; Mo64 1.83 2.59 12.62; Mo65 3.20 6.31 14.52; O66 4.82 7.33 14.76; O67 1.30 6.90 13.96; Cl68 1.60 4.16 14.96; Cl69 5.08 4.16 14.56"}, "reactions": [{"sort": "scission of its Mo–Cl bond", "equation": "MoO₂Cl₂ → MoO₂Cl* + Cl*", "reacting_bonds": {"where_the_path's_search_began": "with only the ligand brought to a Mo atom bonded to ten Mo", "bonds_to_break": ["Mo65–Cl68"], "pairs_that_the_search_drew_together": ["Cl68–Mo49"]}, "outcome": "No barrier was found along this path. DFT followed it downhill to the reacted state. It starts 0.20 eV below the reactants apart, with the gas's nearest atom 4.0 Å from one of the surface's. The product has a lower form, which a learned potential found and DFT relaxed, and the way to it wasn't calculated. The reaction energy is that form's.", "values": [{"quantity": "reaction energy with all the products on the surface, from the reactants apart", "eV": {"r²SCAN+rVV10": -5.98, "optB88-vdW": -5.3, "rev-vdW-DF2": -5.35, "RPBE": -3.26}, "agreement": "The slab's 3 methods with dispersion agree on the sign, and span 0.68 eV, or 11% of r²SCAN+rVV10's value. RPBE, without dispersion, has the same sign as r²SCAN+rVV10."}], "states": [{"state": "the path's start", "is": "no minimum, but the point from which DFT's free relaxation began, as the potential's search placed it", "energy_eV": -0.2, "lengths_Å": {"Mo65–Cl68": 2.26, "Cl68–Mo49": 4.0}}, {"state": "the path's end", "is": "a minimum", "energy_eV": -5.8, "lengths_Å": {"Mo65–Cl68": 4.05, "Cl68–Mo49": 2.55}, "bonded_neighbours_Å": {"Mo49": "Cl68 2.55, 11 Mo at 2.62 to 3.21", "Mo65": "O66 2.12, O67 2.12, Cl69 2.26, Mo61 2.52, Mo50 2.52, Mo49 2.85, Mo62 2.96", "Cl68": "Mo53 2.54, Mo52 2.54, Mo49 2.55"}, "bader_charges_e": {"Mo49": 0.29, "Mo65": 1.01, "Cl68": -0.63, "sum over the atoms from the gas": -2.52}, "work_function_eV": 4.86, "dipole_e_Å": -0.02, "other_bonds_since_the_reactants": "Mo49–Mo65, Mo50–Mo65, Mo50–O67, Mo51–O67, Mo52–Cl68, Mo53–Cl68, Mo57–O66, Mo61–Mo65 and 4 more formed"}, {"state": "the settled product", "bonded_neighbours_Å": {"Mo49": "11 Mo at 2.64 to 3.24, Cl69 2.66", "Mo65": "O67 2.16, O66 2.16, Cl69 2.32, Mo61 2.47, Mo50 2.47, Mo49 2.70, Mo62 3.02", "Cl68": "Mo56 2.44, Mo53 2.60, Mo52 2.60"}, "bader_charges_e": {"Mo49": 0.28, "Mo65": 0.88, "Cl68": -0.64}, "work_function_eV": 4.46, "dipole_e_Å": 0.23}], "positions_Å": {"the settled product": "Mo49 3.57 5.17 12.78; Mo50 2.79 7.68 12.58; Mo51 1.75 10.19 12.68; Mo52 4.52 2.54 12.63; Mo53 6.37 5.16 12.63; Mo56 7.35 2.51 12.61; Mo57 -1.77 5.22 12.68; Mo61 0.95 5.08 12.58; Mo62 -0.17 7.82 12.71; Mo65 1.84 6.40 14.46; O66 -0.24 6.13 13.97; O67 1.40 8.45 13.97; Cl68 6.10 3.39 14.51; Cl69 3.56 5.18 15.45"}}, {"sort": "scission of its Mo–O bond", "equation": "MoO₂Cl₂ → MoOCl* + O* + Cl*, in which further bonds part too", "reacting_bonds": {"where_the_path's_search_began": "with only the ligand brought to a Mo atom bonded to ten Mo", "bonds_to_break": ["Mo65–O67"], "pairs_that_the_search_drew_together": ["O67–Mo61"]}, "outcome": "One saddle was found on the path.", "values": [{"quantity": "energy of the highest saddle, from the reactants apart", "eV": {"r²SCAN+rVV10": -5.16, "optB88-vdW": -4.63, "rev-vdW-DF2": -4.64, "RPBE": -2.64}, "agreement": "The slab's 3 methods with dispersion agree on the sign, and span 0.53 eV, or 10% of r²SCAN+rVV10's value. RPBE, without dispersion, has the same sign as r²SCAN+rVV10."}, {"quantity": "largest rise to a saddle on the path itself", "definition": "The energy of the saddle less that of the path's start. It isn't that of the equation as written, since other bonds have changed too (in the path's start, Mo49–Mo65, Mo49–Cl68, Mo50–Mo65, Mo52–Cl68, Mo54–Mo65, Mo61–Mo65 and Mo64–Cl68 formed, and Mo65–Cl68 parted).", "eV": {"r²SCAN+rVV10": 0.11, "optB88-vdW": 0.09, "rev-vdW-DF2": 0.09, "RPBE": 0.03}, "agreement": "The slab's 3 methods with dispersion span 0.02 eV, or 18% of r²SCAN+rVV10's value."}, {"quantity": "reaction energy with all the products on the surface, from the reactants apart", "eV": {"r²SCAN+rVV10": -6.15, "optB88-vdW": -5.51, "rev-vdW-DF2": -5.57, "RPBE": -3.52}, "agreement": "The slab's 3 methods with dispersion agree on the sign, and span 0.64 eV, or 10% of r²SCAN+rVV10's value. RPBE, without dispersion, has the same sign as r²SCAN+rVV10."}], "states": [{"state": "the saddle", "is": "a saddle", "energy_eV": -5.16, "lengths_Å": {"Mo65–O67": 2.66, "O67–Mo61": 2.04}, "imaginary_wavenumber_per_cm": 97, "bonded_neighbours_Å": {"Mo61": "O67 2.04, 10 Mo at 2.69 to 3.20", "Mo65": "O66 1.96, Mo49 2.26, Mo50 2.85, Mo54 2.98, Mo53 3.20, Cl69 2.40, Cl68 2.84", "O67": "Mo61 2.04, Mo50 2.10, Mo62 2.12"}, "bader_charges_e": {"Mo61": 0.34, "Mo65": 0.98, "O67": -1.16, "sum over the atoms from the gas": -2.55}, "moments_muB": {"cell": 0.31, "Mo61": -0.02, "Mo65": 0.38, "O67": 0.0}, "work_function_eV": 4.56, "dipole_e_Å": 0.16, "other_bonds_since_the_reactants": "Mo49–Mo65, Mo50–Mo65, Mo50–O66, Mo50–O67, Mo52–Cl68, Mo53–Mo65, Mo53–Cl69, Mo54–Mo65 and 3 more formed, and Mo65–Cl68 parted"}, {"state": "the path's end", "is": "a minimum", "energy_eV": -6.15, "lengths_Å": {"Mo65–O67": 3.72, "O67–Mo61": 2.04}, "bonded_neighbours_Å": {"Mo61": "O67 2.04, 10 Mo at 2.67 to 3.17", "Mo65": "O66 2.10, Mo54 2.37, Mo49 2.51, Mo53 2.74, Mo50 2.94, Cl69 2.38", "O67": "Mo62 2.01, Mo50 2.02, Mo61 2.04"}, "bader_charges_e": {"Mo61": 0.32, "Mo65": 0.57, "O67": -1.12, "sum over the atoms from the gas": -2.99}, "work_function_eV": 4.41, "dipole_e_Å": 0.25, "other_bonds_since_the_reactants": "Mo49–Mo65, Mo49–Cl68, Mo50–Mo65, Mo50–O66, Mo50–O67, Mo52–Cl68, Mo53–Mo65, Mo53–Cl69 and 5 more formed, and Mo65–Cl68 parted"}]}], "rates": {"about": "Rates are by transition-state theory, from each named method's energies on r²SCAN+rVV10's structures, with a value for each temperature. The spread is the range of the methods' logarithms. rev-vdW-DF2 and optB88-vdW are close kin, so their agreement shows little. Gases are ideal, with their translation, rigid rotation, symmetry number and spin. Calculated vibrations are r²SCAN+rVV10's harmonic ones, of the whole molecule and of the surface's light atoms that it engages. A small imaginary one counts as real, and any under 50 cm⁻¹ is raised to that. Estimated vibrations come from a rule of ours, which turns a gas's rigid motions into soft vibrations and is fitted to calculated ones, so their prefactors are only typical ones. On 919 calculated states, most of them outside that fit, it misses the free energy's thermal part by 12% on average (about 13-fold in a rate at 280 °C), and by far more with bulky ligands, so it's shifted to match a like calculated state where there is one. Every site is taken to cover 0.2 nm², to match the calculated one, to ignore its neighbours and to trap each molecule that strikes it while it's empty. Desorption follows from that by detailed balance. “At once” marks a constant over kT/h, about 10¹³ s⁻¹, where this theory fails and no spread is given. A reaction's rate is how fast an unreacted site is converted for good, if that were its only reaction. A product can fall back until its by-product leaves, or until a further step uses it up, which is assumed to take a second. Only the time that a site spends unreacted is counted, so a rate can exceed that step's. A reaction with no barrier, whose product lies below the bound molecule, is taken straight from the gas, with no wait as that molecule, so its rate is an upper limit. The rate includes the wait for a molecule, so it can't exceed the collisions, and methods that all reach that limit may still differ on the barrier. Tunnelling, other conformers and a weakly bound molecule's free gliding are left out, so the spread isn't the whole error. These are single steps on an ideal face, and not rates of growth.", "celsius": [150, 250, 350, 450], "gas_pressure_Pa": 10, "log10_collisions_with_a_site_per_second": [4.3, 4.2, 4.2, 4.1], "the_whole_molecule": {"vibrations": "calculated", "entropy_of_adsorption_J_per_mol_K_at_250_C_and_1_bar": -190, "desorption": {"log10_prefactor_per_second_at_250_C": 17.9, "arrhenius_activation_energy_eV_at_250_C": {"r²SCAN+rVV10": 4.99, "rev-vdW-DF2": 4.46, "optB88-vdW": 4.44}, "log10_rate_constant_per_second": {"r²SCAN+rVV10": [-41.5, -30.1, -22.4, -16.9], "rev-vdW-DF2": [-35.2, -25.1, -18.2, -13.2], "optB88-vdW": [-35.0, -24.9, -18.0, -13.1], "spread": [6.5, 5.2, 4.4, 3.8]}}, "log10_share_of_sites_taken_if_it_did_not_react": {"r²SCAN+rVV10": [0.0, 0.0, 0.0, 0.0], "rev-vdW-DF2": [0.0, 0.0, 0.0, 0.0], "optB88-vdW": [0.0, 0.0, 0.0, 0.0], "spread": [0.0, 0.0, 0.0, 0.0]}}, "reactions": [{"equation": "MoO₂Cl₂ → MoO₂Cl* + Cl*", "note": "No barrier was found on the path to its product, so its rate is an upper limit.", "vibrations": "calculated", "log10_chance_that_a_colliding_molecule_reacts_before_it_leaves": {"r²SCAN+rVV10": [0.0, 0.0, 0.0, 0.0], "rev-vdW-DF2": [0.0, 0.0, 0.0, 0.0], "optB88-vdW": [0.0, 0.0, 0.0, 0.0], "spread": [0.0, 0.0, 0.0, 0.0]}, "log10_rate_per_site_per_second_if_it_were_the_only_reaction": {"r²SCAN+rVV10": [4.3, 4.2, 4.2, 4.1], "rev-vdW-DF2": [4.3, 4.2, 4.2, 4.1], "optB88-vdW": [4.3, 4.2, 4.2, 4.1], "spread": [0.0, 0.0, 0.0, 0.0]}}, {"equation": "MoO₂Cl₂ → MoOCl* + O* + Cl*, in which further bonds part too", "vibrations": "calculated and estimated", "over_its_transition_state_from_the_bound_molecule": {"log10_rate_constant_per_second": {"r²SCAN+rVV10": ["at once", "at once", 13.0, 12.9], "rev-vdW-DF2": ["at once", "at once", 13.0, 13.0], "optB88-vdW": ["at once", "at once", 13.1, 13.0], "spread": [null, null, 0.1, 0.1]}}, "log10_rate_per_site_per_second_if_it_were_the_only_reaction": {"r²SCAN+rVV10": [4.3, 4.2, 4.2, 4.1], "rev-vdW-DF2": [4.3, 4.2, 4.2, 4.1], "optB88-vdW": [4.3, 4.2, 4.2, 4.1], "spread": [0.0, 0.0, 0.0, 0.0]}}]}, "run_times": ["placing of the adsorbate's starts, by geometry alone: 2 s on 4 vCPUs (AMD EPYC).", "relaxations with a learned potential, and not DFT, 2 runs (69 atoms): 3 to 23 s each on one shared H100.", "anneals by molecular dynamics, and relaxations with a learned potential, and not DFT, 3 runs (69 atoms): 27 to 69 s each on one shared H100.", "search for poses with the learned potential PET-MAD-S 1.6.0 and D3 (69 atoms): 618 s on 16 vCPUs (AMD EPYC).", "r²SCAN+rVV10 relaxation, with the learned potential PET-MAD choosing the steps, 11 runs (64 to 69 atoms): 103 to 1,658 s each on 16 vCPUs (AMD EPYC).", "r²SCAN+rVV10 single point, with a search for lower electronic states, 8 runs (64 to 69 atoms): 540 to 849 s each on 16 vCPUs (AMD EPYC).", "r²SCAN+rVV10 relaxation of a molecule in the DFT code, with the learned potential PET-MAD choosing the steps (5 atoms): 22 s on 8 vCPUs (AMD EPYC).", "r²SCAN+rVV10 single point of a molecule in the DFT code, with a search for lower electronic states (5 atoms): 33 s on 8 vCPUs (AMD EPYC).", "search for the step's paths with the learned potential PET-MAD and D3(BJ), 2 runs (69 atoms): 479 to 1,234 s each on 16 vCPUs (AMD EPYC, Intel Xeon).", "r²SCAN+rVV10 search for saddles and their ends in the DFT code, with the learned potential PET-MAD choosing the steps, 2 runs (69 atoms): 954 to 11,120 s each on 16 vCPUs (AMD EPYC).", "rev-vdW-DF2 single point, with a search for lower electronic states, 3 runs (64 to 69 atoms): 249 to 386 s each on 16 vCPUs (AMD EPYC).", "optB88-vdW single point, with a search for lower electronic states, 3 runs (64 to 69 atoms): 271 to 317 s each on 16 vCPUs (AMD EPYC).", "RPBE single point, with a search for lower electronic states, 3 runs (64 to 69 atoms): 237 to 319 s each on 16 vCPUs (AMD EPYC).", "rev-vdW-DF2 single point of a molecule in the DFT code, with a search for lower electronic states (5 atoms): 16 s on 8 vCPUs (AMD EPYC).", "optB88-vdW single point of a molecule in the DFT code, with a search for lower electronic states (5 atoms): 15 s on 8 vCPUs (AMD EPYC).", "RPBE single point of a molecule in the DFT code, with a search for lower electronic states (5 atoms): 9 s on 8 vCPUs (AMD EPYC).", "rev-vdW-DF2 single points on 3 structures in the DFT code, with a search for lower electronic states (69 atoms): 552 s on 32 vCPUs (AMD EPYC).", "optB88-vdW single points on 3 structures in the DFT code, with a search for lower electronic states (69 atoms): 442 s on 32 vCPUs (AMD EPYC).", "RPBE single points on 3 structures in the DFT code, with a search for lower electronic states (69 atoms): 393 s on 32 vCPUs (AMD EPYC).", "r²SCAN+rVV10 force constants by finite differences in the DFT code, 2 runs (69 atoms): 1,072 to 1,338 s each on 16 vCPUs (AMD EPYC).", "r²SCAN+rVV10 force constants by finite differences in the DFT code (5 atoms): 143 s on 8 vCPUs (AMD EPYC).", "rev-vdW-DF2 single point, with a search for lower electronic states (69 atoms): 126 s on 32 vCPUs (AMD EPYC).", "optB88-vdW single point, with a search for lower electronic states (69 atoms): 124 s on 32 vCPUs (AMD EPYC).", "RPBE single point, with a search for lower electronic states (69 atoms): 127 s on 32 vCPUs (AMD EPYC)."]}